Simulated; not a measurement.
{"fragment": "Cu(hfac)(cod)", "formula": "CuC13H13O2F6", "abbreviations": {"cod": "1,5-cyclooctadiene, C8H12", "hfac": "hexafluoroacetylacetonate, C5HO2F6"}, "face": "θ-CuAl₂(101)", "about": "Part of a network of reactions for the thermal atomic layer deposition of CuAl2 on itself. The slab was cut from the crystal at rev-vdW-DF2's lattice (a = 6.044, c = 4.870 Å), and is 6.3 Å thick, with its lowest 42% of atoms held and Al and Cu outermost. In rev-vdW-DF2 its surface energy is 20% above that of the lowest face that was tried, (001), at chemical potentials midway between those of the film's equilibria with its two neighbouring solids. In rev-vdW-DF2's tests of this slab with Cl, CO and an adatom, a finer k-mesh than the energies' moved an energy of adsorption by up to 0.03 eV (2.5%), a wider cell (where the site was the same) by 0.01 eV (1.1%), and more held layers by 0.11 eV (10.4%), where the percentages are of those energies' mean size. By rev-vdW-DF2's static energies this ending would take up more Al even at the film's Al-poor limit, so a lone fragment here binds to a face that would probably be partly covered. The film is taken to be this form of the crystal, though it may grow in another, or be amorphous.", "method": "Plane-wave PAW DFT. rev-vdW-DF2 made the structures and vibrations, from starts that learned potentials proposed, and r²SCAN+rVV10, optB88-vdW and RPBE are single points on those structures. optB88-vdW is close kin to rev-vdW-DF2, so their agreement shows little, and RPBE has no dispersion, so it binds large fragments too weakly. A star marks what is adsorbed. Each fragment is alone in its cell on a clean face, where a film that grows is crowded and rough. Energies are electronic, with no zero-point energy unless they say so. The slab is Al64Cu32, with its lowest 40 atoms held, in a cell of 1.88 nm² by 25 Å, with a dipole correction. Its k-mesh is 2×2 shifted for structures and 2×2 shifted for energies, which are extrapolated from a Gaussian smearing of 0.2 eV. Each energy had a search for lower electronic states. rev-vdW-DF2's also tested for a magnet, and the other methods have spin only where it found one. Free molecules and solids were relaxed in rev-vdW-DF2 too, in cells and meshes of their own, and each method has one cutoff for them and the slab. Atoms count as bonded within 1.22 times the sum of their covalent radii plus 0.1 Å, and hollows of different stacking aren't told apart. Wavenumbers are with the slab held still, so by the reduced mass the stretch of a bond to one of its atoms is too low, by up to about half where that atom is much the lighter.", "search": "The learned potential PET-MAD relaxed 112 starts, which were made by bringing the free molecule down onto the face, so a form that lies behind a barrier isn't among them. It then tried 96 changes to the lowest. Another learned potential relaxed 144 more starts. DFT relaxed 5 of the proposed structures. Its state came from none of those searches' starts, but from a second search or a saddle's descent.", "known_errors": ["Against 9 binding energies of H, O and small molecules on Ru, Rh and Ir, derived from measurements, the mean absolute error was 0.33 eV (29% of the mean size) in rev-vdW-DF2, 0.49 (43%) in r²SCAN+rVV10, 0.33 (29%) in optB88-vdW and 0.29 (25%) in RPBE. In rev-vdW-DF2, all of them were too strong. RPBE's error is mostly that of NH₃ and two alkanes, which it binds too weakly or not at all. In rev-vdW-DF2, 7 differences between them of over 0.2 eV (0.61 on average) were 25% off, and 100% had the right sign. So rev-vdW-DF2 missed our pass mark (0.2 eV and 25%, with differences under 50% off and 85% right in sign). Trends between faces are barely tested. No measured case had a halogen, a precursor or a large ligand, or was on Mo or a compound.", "In all 26 whole reactions that were checked against tabulated enthalpies (of metal halides, carbonyls and RuO₄), all four methods put the way from the gaseous precursor to the film too far uphill, by a mean 1.6 to 1.9 eV a molecule (47% to 57% of the mean size). Their spread doesn't show this error, and how it's shared among the steps is unknown.", "A random 75 early fragments were searched again, about three times as hard and from another seed. In rev-vdW-DF2 that found a state over 0.1 eV lower (3% of a mean formation energy) in 6 of them, by at most 0.8 eV. The larger ones among them had had about 50 to 65 starts on PET-MAD, where later ones have 112."], "first_starts_that_became_something_else_on_PET-MAD": {"Cu(hfac)* + cod*": 13, "Cu(cod)* + hfac*": 1}, "adsorption_energy_eV": {"reaction": "Cu(hfac)(cod)(g) → Cu(hfac)(cod)*", "rev-vdW-DF2": -2.55, "r²SCAN+rVV10": -2.86, "optB88-vdW": -2.86, "RPBE": -0.19, "range": "2.67 eV, 126% of their mean size (0.31 eV without RPBE)", "signs": "agree"}, "formation_energy_eV": {"reaction": "Cu(solid) + 13 CH4(g) + 2 H2O(g) + 6 HF(g) → Cu(hfac)(cod)* + 24.5 H2(g)", "rev-vdW-DF2": 15.4, "r²SCAN+rVV10": 16.87, "optB88-vdW": 14.7, "RPBE": 20.7, "range": "6.00 eV, 35% of their mean size (2.17 eV without RPBE)", "signs": "agree"}, "desorption": {"about": "Whole, by detailed balance with an ideal gas, assuming that every collision sticks with no barrier, on 15 sites a nm². It may react sooner. The adsorbate's atoms vibrate harmonically on a rigid slab, with imaginary modes and those under 50 cm⁻¹ raised to that, which understates the entropy of what is loosely bound.", "°C": [200, 300, 400], "rev-vdW-DF2_zero_point_change_on_adsorbing_eV": -0.05, "free_energy_of_adsorption_at_10_Pa_eV": {"rev-vdW-DF2": [-1.03, -0.72, -0.41], "r²SCAN+rVV10": [-1.34, -1.03, -0.72], "optB88-vdW": [-1.35, -1.04, -0.72]}, "log10_rate_constant_per_s": {"rev-vdW-DF2": [-7.4, -2.7, 0.5], "r²SCAN+rVV10": [-10.7, -5.5, -1.8], "optB88-vdW": [-10.8, -5.5, -1.9], "range": [3.4, 2.8, 2.4]}, "unbound_at_this_structure_or_too_weakly_bound_for_a_rate_in": ["RPBE"]}, "in_rev-vdW-DF2": {"bonded": "Cu to 1 Al; O to 2 Al; O to 1 Al", "bonds_to_the_slab_Å": {"Cu1–Al(s)": [2.47], "O22–Al(s)": [1.89, 1.89], "O27–Al(s)": [1.79]}, "own_bonds_Å": {"Cu1–C2": 2.33, "C2–C4": 1.36, "C4–C6": 1.5, "C6–C9": 1.55, "Cu1–C12": 2.32, "C9–C12": 1.5, "Cu1–C14": 2.27, "C12–C14": 1.37, "C14–C16": 1.51, "C2–C19": 1.51, "C16–C19": 1.55, "Cu1–C23": 2.11, "O22–C23": 1.48, "C23–C24": 1.48, "C24–C26": 1.35, "C26–O27": 1.36, "C26–C28": 1.51, "C28–F29": 1.35, "C28–F30": 1.35, "C28–F31": 1.37, "C23–C32": 1.52, "C32–F33": 1.36, "C32–F34": 1.37, "C32–F35": 1.37}, "bader_charge_e": -2.19, "bader_charges_e": {"Cu1": 0.18, "C2": -0.09, "C4": -0.08, "C6": 0.05, "C9": 0.04, "C12": -0.1, "C14": -0.09, "C16": 0.05, "C19": 0.05, "O22": -1.42, "C23": 0.25, "C24": -0.01, "C26": 0.55, "O27": -1.33, "C28": 1.71, "F29": -0.63, "F30": -0.63, "F31": -0.64, "C32": 1.66, "F33": -0.64, "F34": -0.66, "F35": -0.63}, "work_function_eV": {"clean": 4.58, "with_it": 4.25}, "largest_move_of_a_slab_atom_Å": 0.37, "wavenumbers_cm-1": "24 30 40 42 52 52 62 78 83 91 104 107 114 120 130 146 156 180 182 203 214 225 264 266 286 288 296 340 366 374 408 456 465 481 494 506 509 524 569 602 632 637 643 669 672 716 736 741 767 793 803 816 844 847 852 886 904 949 955 972 974 1000 1008 1016 1032 1056 1066 1079 1103 1130 1149 1159 1169 1177 1215 1224 1242 1247 1290 1296 1320 1327 1330 1367 1377 1403 1428 1438 1463 1564 1576 1620 2894 2909 2919 2940 2956 2980 2987 3001 3005 3014 3029 3091 3135", "poses_and_their_eV_above_it_on_the_structures_mesh": [["Cu to 1 Al; O to 2 Al; O to 1 Al", 0.0], ["Cu to 2 Al and 1 Cu; O to 1 Al (×2); C to 1 Cu; F to 1 Al", 0.12], ["Cu to 1 Al and 1 Cu; O to 1 Al; O to 1 Al and 1 Cu", 0.44], ["Cu to 1 Al and 1 Cu; O to 1 Al", 0.8]], "structure_Å": "Cu1 0.00 0.00 2.09; C2 1.06 -1.49 3.52; H3 0.58 -2.39 3.11; C4 2.17 -1.03 2.88; H5 2.50 -1.57 1.98; C6 3.09 0.04 3.40; H7 4.10 -0.15 3.01; H8 3.16 -0.05 4.50; C9 2.68 1.47 3.00; H10 3.19 2.20 3.67; H11 3.07 1.68 1.99; C12 1.20 1.77 3.00; H13 0.89 2.56 2.31; C14 0.27 1.34 3.91; H15 -0.71 1.81 3.88; C16 0.60 0.49 5.12; H17 -0.14 0.71 5.90; H18 1.57 0.81 5.52; C19 0.60 -1.04 4.88; H20 -0.42 -1.42 5.06; H21 1.22 -1.52 5.66; O22 -2.54 -0.75 0.81; C23 -1.98 -0.74 2.17; C24 -2.13 -2.07 2.82; H25 -1.64 -2.18 3.78; C26 -2.85 -3.14 2.42; O27 -3.64 -3.25 1.32; C28 -2.83 -4.42 3.23; F29 -4.07 -4.92 3.41; F30 -2.27 -4.26 4.45; F31 -2.10 -5.40 2.60; C32 -2.83 0.25 2.94; F33 -2.52 0.26 4.27; F34 -2.70 1.54 2.49; F35 -4.18 -0.01 2.87; Al(s) 0.88 -0.68 -0.11; Al(s) -1.75 0.29 -0.54; Al(s) -3.68 -2.04 0.00"}, "run_times": ["a search for a fragment's poses with the learned potential PET-MAD (131 atoms): 1,926 s on 16 vCPUs (AMD EPYC).", "relaxations with a learned potential, and not DFT (131 atoms): 19 s on one shared H100.", "rev-vdW-DF2 relaxation of a slab, 6 runs (96 to 131 atoms): 101 to 1,389 s each on 16 vCPUs (AMD EPYC, Intel Xeon).", "rev-vdW-DF2 single point on a slab, with a search for lower electronic states, 3 runs (96 to 131 atoms): 40 to 200 s each on 16 vCPUs (AMD EPYC, Intel Xeon).", "r²SCAN+rVV10 single point on a slab, with a search for lower electronic states, 2 runs (96 to 131 atoms): 123 to 136 s each on 16 vCPUs (AMD EPYC, Intel Xeon).", "optB88-vdW single point on a slab, with a search for lower electronic states, 2 runs (96 to 131 atoms): 31 to 98 s each on 16 vCPUs (AMD EPYC, Intel Xeon).", "RPBE single point on a slab, with a search for lower electronic states, 2 runs (96 to 131 atoms): 27 to 72 s each on 16 vCPUs (AMD EPYC).", "rev-vdW-DF2 force constants of an adsorbate by finite differences in the DFT code, 6 runs (131 atoms): 740 to 1,045 s each on 16 vCPUs (AMD EPYC)."]}